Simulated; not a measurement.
{"formula": "AgInS2", "space_group": "Pna2_1", "property": "spin–orbit splittings at the band edges", "method": {"name": "r²SCAN with spin–orbit coupling", "program": "dft", "known_error": "In our tests on 11 semiconductors with no atom heavier than tellurium, r²SCAN's split-off energies were typically 5% under the measured ones (in Carrier and Wei, arXiv:cond-mat/0403409), while its gaps are usually too narrow, and its spin splittings have had only one test against measurement (Sakano et al., arXiv:1205.3005)."}, "notes": ["The bands, and so the gap, were made self-consistent with spin–orbit coupling, with no atom moved.", "The remaining notes are on the crystal's structure and ground state.", "r²SCAN puts Cu's and Ag's filled d levels too high, so such a compound's gap is typically 0.6 to 1.1 eV too narrow, and can close."], "caution": "Some of these results are doubtful; see the notes after them.", "structure": {"cell": {"a": 7.049, "b": 8.299, "c": 6.743}, "sites": [["Ag", "4a", 0.0883, 0.1239, 0], ["In", "4a", 0.077, 0.6258, -0.0043], ["S", "4a", 0.0718, 0.6217, 0.3641], ["S", "4a", 0.0892, 0.1286, 0.3787]], "relaxed_in": "r²SCAN", "starting_structure": "a measured one from the Crystallography Open Database"}, "values": {"r²SCAN_gap_without_the_coupling_eV": 0.97, "r²SCAN_gap_with_the_coupling_eV": 0.95, "valence_top_at": "Γ", "conduction_bottom_at": "Γ", "valence_spin_splitting_meV": 2, "valence_spin_splitting_coefficient_α_eV_Å": 0.07, "conduction_spin_splitting_meV": 0, "conduction_spin_splitting_coefficient_α_eV_Å": "under 0.05"}, "measured": ["The measured band gap is 1.98 eV, at an unstated temperature, taken here to be of the form with space group Pna2_1 (quoted by Kowalik et al., Chemistry of Materials, 2022).", "A measured gap includes the effects of vibrations and of spin–orbit coupling, which usually narrow it, and an optical one is lower again by the exciton's binding. Where the gap is indirect, a value that isn't said to be direct or indirect may be the lowest direct gap.", "Measured: band gap 1.98 eV (300 K, polarized electroreflectance).", "Measured: band gap 1.94 eV (powder, diffuse reflectance)."], "ground_state": {"method": "r²SCAN", "program": "dft", "energy_above_hull_meV_per_atom": 0, "magnetic_order": "none"}, "notes_on_the_results": {"notes": ["r²SCAN's gap with the coupling, 0.95 eV, is well under HSE06's with spin–orbit coupling, 1.59, which can make the spin splittings many times too large.", "Without the coupling, the valence edge at Γ has three levels within 89 meV. With it, the second pair of levels there lies 72 meV lower than the first, and the third 111 meV lower. The closest fit to one threefold level has a split-off energy of 49 meV. That doesn't count as a value, since unrelated levels can fit so small an energy by chance.", "Without the coupling, the conduction edge isn't a threefold level that lies clear of the other bands, so it gets no split-off energy.", "Spins at the valence edge: the band's two branches lie 1.6 meV apart. The edge lies 0.012 Å⁻¹ from Γ, where time reversal makes them meet, and under 1 meV higher than the band there. Near Γ they part by 2αk, with a linear coefficient α of 0.07 eV Å across [0 0 1] and next to nothing along it. The spins circle round the point at right angles to k, in Rashba's pattern. Their component along any one axis makes up at most 70% of their squared length, with each direction of k weighted by its splitting squared. By the same measure, Rashba's pattern makes up 96%.", "Spins at the conduction edge: the band's two branches lie within 1 meV of each other. Near Γ they have no splitting that is linear in k, or one with a coefficient under 0.05 eV Å."]}, "run_times": {"this_property": ["r²SCAN+SOC single point with band energies (16 atoms, 36 k-points, with a search for the band edges over many further k-points): 7.0 min on 16 vCPUs (AMD EPYC)."]}}